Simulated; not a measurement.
{"formula": "Ba6IrIn", "space_group": "C2/m", "property": "relaxed structure and formation energy", "method": {"name": "r²SCAN+rVV10", "program": "our DFT code", "known_error": "On layered crystals in our tests, it missed measured formation enthalpies by 0.08 eV per atom and volumes by 1.9% on average. Its competing phases and elements may have used any of our builds. Put on one zero, their energies agreed within 0.13 meV per atom in nine of ten, but about one magnetic run in fifty ended in another state."}, "notes": ["A learned potential took the relaxation's first steps, and DFT finished it. No distortion of lower symmetry was looked for, except any that an order of spins or orbitals brings, so the crystal may be unstable against one.", "The values with spin–orbit coupling rest on a further run, with no atom moved and the spins started along c. All the others leave it out. In our tests on six compounds, our DFT code and VASP differed by 0.01 eV per atom on average in the coupling's effect on the formation energy.", "The hull is built from a list of measured and predicted phases of these elements, in the same method. Most of those were relaxed by a learned potential and then loosely by DFT, which in a few left the potential's cell as it was.", "In our tests the cohesive energies of 22 transition metals missed by 0.4 eV per atom on average, and a compound carries its elements' errors in proportion.", "The states at the Fermi level are averaged over about 0.1 eV.", "A label such as Ba1 counts that element's sites, in the structure's order.", "The formation energy is relative to bcc Ba, fcc Ir and fcc In.", "Our list of phases has no other structure of this formula, so none was compared.", "r²SCAN+rVV10 can give a metal moments that are too large, or that the real one lacks, and can choose the wrong order."], "caution": "Some of these results are doubtful; see the notes after them.", "structure": {"cell": {"a": 8.541, "b": 12.971, "c": 7.747, "beta": 105.15}, "sites": [["Ba", "4i", 0.2694, 0, 0.8105], ["Ba", "8j", 0.1772, 0.1617, 0.2542], ["Ir", "2a", 0, 0, 0], ["In", "2d", 0, 0.5, 0.5]], "relaxed_in": "r²SCAN+rVV10", "before_relaxation": {"source": "a calculated one from the Alexandria database", "space_group": "C2/m", "cell": {"a": 8.491, "b": 13.29, "c": 7.998, "beta": 104.9}, "sites": [["Ba", "4i", 0.2606, 0, 0.7932], ["Ba", "8j", 0.1918, 0.1604, 0.2448], ["Ir", "2a", 0, 0, 0], ["In", "2d", 0, 0.5, 0.5]]}}, "values": {"formation_energy_eV_per_atom": -0.196, "energy_above_hull_meV_per_atom": 86, "cohesive_energy_eV_per_atom": 3.15, "band_gap_eV": 0.0, "states_at_fermi_level_per_eV_per_atom": 0.79, "unenhanced_sommerfeld_coefficient_mJ_per_K2_per_mol_of_atoms": 1.86, "density_g_per_cm3": 4.53, "volume_Å3_per_atom": 51.78, "magnetic_order": "antiferromagnetic", "kind_of_order_is_decided_in_this_method": true, "net_moment_μB_per_formula_unit": 0.0, "formation_energy_with_spin_orbit_eV_per_atom": -0.181, "band_gap_with_spin_orbit_eV": 0.0, "states_at_fermi_level_with_spin_orbit_per_eV_per_atom": 0.83, "dimensions_of_bonding": 2, "is_polar": false, "nearest_neighbours_Å": {"Ba–Ir": 3.0, "Ba–In": 3.48}, "neighbours": {"Ba1": "1 Ir at 3.04 Å and 1 In at 3.48 Å (Ir–Ba–In 166°)", "Ba2": "1 Ir at 3.00 Å and 1 In at 3.59 Å (Ir–Ba–In 97°)", "Ir": "6 Ba (4 at 3.00 and 2 at 3.04 Å) [octahedron]", "In": "6 Ba (2 at 3.48 and 4 at 3.59 Å) [octahedron, angles 72 to 108°]"}, "lowest_mixture_of_other_formulas": [{"formula": "Ba28In11", "space_group": "Imm2", "share_of_atoms": 0.443, "formation_energy_eV_per_atom": -0.398, "structure_is_by_analogy": true}, {"formula": "Ba6Ir", "space_group": "Pnma", "share_of_atoms": 0.416, "formation_energy_eV_per_atom": -0.159, "structure_is_from": "Alexandria"}, {"formula": "Ba8Ir7", "space_group": "P-6m2", "share_of_atoms": 0.14, "formation_energy_eV_per_atom": -0.282, "structure_is_from": "our own calculations"}], "energy_above_that_mixture_meV_per_atom": 86}, "notes_on_the_results": {"notes": ["The strongest bonds, judged by their lengths, form layers, and the shortest contact between those is Ba–Ba at 4.34 Å.", "Without a learned potential's first steps, DFT ends in a similar structure, which isn't clearly lower.", "In its magnetic order, a distortion strains the crystal by up to 1.3% and shifts atoms by up to 0.07 Å, which is averaged out in the structure that is given.", "The Ba–Ba contact of 4.34 Å isn't counted as a bond, but is at most 5% longer than the bonds in Ba metal, so the crystal's bonding may well be three-dimensional after all."]}, "run_times": {"relaxation_and_ground_state": ["The learned potential PET-MAD, first guess at the structure, which DFT may not use (8 atoms): 11 s on 4 vCPUs (AMD EPYC).", "Our DFT code, r²SCAN+rVV10 single point, 4 runs (8 atoms): from 15 s (84 k-points, light settings) to 60 s (3×3×3 k-mesh, spin-polarised) on 4 vCPUs (Intel Xeon), summing to 2.2 min.", "Our DFT code, r²SCAN+rVV10 single point, 23 runs (spin-polarised, light settings): from 13 s (8 atoms, 84 k-points) to 4.0 min (16 atoms, 50 k-points) on 16 vCPUs (Intel Xeon), summing to 20 min.", "Our DFT code, r²SCAN+rVV10 relaxation, 12 runs: from 18 s (8 atoms, 96 k-points, 7 steps) to 5.1 min (16 atoms, 60 k-points, spin-polarised, 7 steps) on 16 vCPUs (Intel Xeon), summing to 27 min.", "Our DFT code, r²SCAN+rVV10 single point with band energies (16 atoms, 140 k-points, bands at 174 k-points, spin-polarised): 4.8 min on 16 vCPUs (Intel Xeon).", "Our DFT code, r²SCAN+rVV10 single point with density of states (16 atoms, 24 k-points, 192-point k-mesh for the density of states, spin-polarised): 81 s on 16 vCPUs (Intel Xeon).", "Our DFT code, r²SCAN+rVV10+SOC single point with density of states (16 atoms, 24 k-points, 192-point k-mesh for the density of states): 3.7 min on 16 vCPUs (Intel Xeon).", "Together these used 15 vCPU-hours."]}}